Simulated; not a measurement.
{"formula": "BaAg2PuCl8", "space_group": "P-1", "property": "Bader charges", "method": {"name": "r²SCAN+U (U = 1 eV on Pu), with Bader's analysis of the density", "program": "our DFT code", "known_error": "In our tests on over 100 crystals, our DFT code's and VASP's mean charges of an element differed by 0.01 e in the median, and by about 0.3 e at most, in perchlorates, where our DFT code's match a calculation with all the electrons."}, "notes": ["Sites are numbered by element in the order of the structure's list, and are given only where an element's atoms differ by 0.05 e or more.", "A Bader charge is not an oxidation state: in a salt it's usually smaller, and in an alloy it also counts how the atoms share the space.", "Our own script averages the atoms' charges, and gives any maximum of the density on a bond between two like atoms of a non-metal or metalloid to those atoms.", "The values leave out spin–orbit coupling.", "The remaining notes are on the crystal's structure and ground state.", "r²SCAN+U can choose the wrong magnetic order, or give one to a crystal that really has none."], "caution": "The crystal's structure or ground state is in some doubt; see the notes after the results.", "values": {"mean_charges_e": {"Ag": 0.6, "Ba": 1.66, "Pu": 2.27, "Cl": -0.64}, "charges_of_unlike_sites_e": {"Cl1": -0.68, "Cl2": -0.65, "Cl3": -0.56, "Cl4": -0.67}, "mean_basin_volumes_Å3": {"Ag": 22.2, "Ba": 29.0, "Pu": 18.1, "Cl": 32.8}}, "structure": {"cell": {"a": 6.308, "b": 6.807, "c": 9.116, "alpha": 111.45, "beta": 91.66, "gamma": 98.49}, "sites": [["Ag", "2i", 0.4703, 0.3043, 0.7974], ["Ba", "1a", 0, 0, 0], ["Pu", "1b", 0, 0, 0.5], ["Cl", "2i", 0.0871, 0.7363, 0.2176], ["Cl", "2i", 0.1357, 0.7876, 0.6598], ["Cl", "2i", 0.3713, 0.2346, 0.5166], ["Cl", "2i", 0.4521, 0.2665, 0.0598]], "relaxed_in": "r²SCAN+U (U = 1 eV on Pu)", "starting_structure": "a calculated one from the Alexandria database"}, "ground_state": {"method": "r²SCAN+U", "program": "our DFT code", "energy_above_hull_meV_per_atom": 53, "magnetic_order": "ferromagnetic", "kind_of_order_is_decided_in_this_method": false}, "notes_on_the_results": {"notes": ["The remaining notes are on the crystal's structure and ground state.", "The ground state's moments on plutonium are the spins alone, without the orbital moments that spin–orbit coupling brings. The real moments on plutonium, and their order, may be quite different, or they may vanish.", "The magnetic order is undecided, since the lowest states are too close to rank with confidence."]}, "run_times": {"this_property": ["Our DFT code, r²SCAN+U single point with Bader charges (12 atoms, 120 k-points, spin-polarised): 83 s on 16 vCPUs (Intel Xeon)."]}}